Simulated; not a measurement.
{"material": "amorphous Ge₅Se₈₅Te₁₀", "nominal_atomic_percent": {"Ge": 5.0, "Se": 85.0, "Te": 10.0}, "how_its_cells_were_made": "A learned potential (a NEP) cooled 6 melts of about 100 atoms (starting temperature 1200 K) at 0.7 K/ps, under 0.3 GPa, and another, PET-MAD, annealed them. VASP, in r²SCAN+rVV10 without spin, then relaxed each glass's atoms and volume at 0 K. The melts were cooled under a load, which was chosen to bring six trial glasses near their measured densities. So fast a quench leaves more disorder than a real glass has, and the composition may really crystallise or unmix.", "cells": 6, "density": {"method": "The volume that VASP's r²SCAN+rVV10 gave after the learned potential's quench.", "known_error": "It was about 4% under the measured density in 32 chalcogenide glasses and films.", "g_per_cm3": 4.4}, "thermal_conductivity": {"method": "Calculated by the harmonic theory of Allen and Feldman, in r²SCAN+rVV10 without spin, by our plane-wave PAW DFT code. That relaxed each cell's atoms again at its volume, to 0.003 eV/Å, and found its force constants by perturbation theory, at 300 eV and Γ. They were interpolated to 4×4×4 wavevectors, with the long-ranged forces of the Born charges. Those forces are left out in cell 3, where the filled and empty levels at that k-point, which may be a defect's, lie within 0.5 eV, and the levels there are smeared by 0.05 eV. A mode's diffusivity sums its couplings to the others by the heat flux, and we gave that sum's delta function a Gaussian's standard deviation of 0.33 meV, which is four spacings of the lower half of the modes. The modes have Bose–Einstein statistics, and the structure is frozen at every temperature. Anharmonicity, the long free paths of sound waves, any electrons' heat and a film's interfaces are left out.", "known_error": "It usually reads low, and it failed its check on changes. For about 35 chalcogenide glasses and films at room temperature, it gave a median of about 0.75 of the measured value, and 0.6 to 1.15 for eight in ten. Most bulk selenides read about 0.7, as did Ge₂Sb₂Te₅, the best-measured film, while one laboratory's films and two Te-rich glasses mostly read high. It followed the changes among bulk Ge–Ga–Se glasses, but among like tellurides it did worse than assuming none. Other temperatures are unchecked, and many such glasses soften or crystallise below 600 K.", "numerical_tests": "In tests on about ten chalcogenide cells, another k-point moved the value at 300 K by up to 4%, and the recommended 500 eV by about 1% at most. Leaving out the Born charges' forces lowered it by 2 to 6%. VASP's force constants, with our own sum, gave 7% more in one cell. Twice the atoms moved GeSe₂'s by −1 ± 3%.", "cautions": ["Some of these results are doubtful; see the notes after them."], "at_300_k_w_per_m_k": 0.128, "its_standard_error_over_the_cells": 0.003, "by_cell_at_300_k_w_per_m_k": {"1": 0.132, "2": 0.118, "3": 0.13, "4": 0.135, "5": 0.13, "6": 0.123}, "thermal_diffusivity_at_300_k_mm2_per_s": 0.102, "by_temperature_w_per_m_k": {"100 K": 0.12, "150 K": 0.125, "200 K": 0.127, "250 K": 0.127, "300 K": 0.128, "400 K": 0.129, "500 K": 0.129, "600 K": 0.129}, "notes_on_the_results": {"cautions": ["In cells 1 and 3, some interpolated modes away from Γ are imaginary, and are left out."]}}, "minimum_thermal_conductivity": {"method": "Cahill and Pohl's formula, for comparison, with the speeds of sound from Voigt's averages of VASP's r²SCAN+rVV10 elastic constants. For those a learned potential proposed how the ions follow a strain.", "known_error": "It reads high. For about 35 chalcogenides, the value at 300 K was a median 1.3 times the measured one, and 1.1 to 2.1 for eight in ten. Such cells' Young's moduli average about 14% under the measured ones, so the speeds are probably a little low.", "longitudinal_and_transverse_speeds_km_per_s": [2.0, 1.05], "at_300_k_w_per_m_k": 0.23, "at_high_temperature_w_per_m_k": 0.23}, "thermodynamics": {"method": "Our harmonic sums over the same r²SCAN+rVV10 modes of our DFT code, at constant volume.", "known_error": "They weren't checked against measurements. They leave out anharmonicity, expansion, the glass transition and the configurational entropy.", "heat_capacity_j_per_g_k": {"100 K": 0.22, "150 K": 0.255, "200 K": 0.272, "250 K": 0.28, "300 K": 0.286, "400 K": 0.291, "500 K": 0.294, "600 K": 0.295}, "vibrational_entropy_at_300_k_j_per_k_and_mole_of_atoms": 45.0, "zero_point_energy_mev_per_atom": 23.8}, "vibrations": {"method": "Our sums over the same harmonic r²SCAN+rVV10 modes and Allen–Feldman diffusivities of our DFT code, with the cells pooled. A participation ratio is 1 where all atoms share a mode's energy equally.", "known_error": "They weren't checked against measurements. In four cells of various glasses, VASP's wavenumbers agreed within about 5 cm⁻¹ (root mean square). So small a cell describes the lowest band poorly, and overstates a localised mode's participation ratio.", "columns": ["per cent of the modes", "their mean diffusivity in mm²/s", "per cent of the conductivity at 300 K", "their mean participation ratio at Γ", "per cent of the infrared intensity at Γ, by the Born charges of cells 1, 2, 4, 5 and 6"], "by_wavenumber_per_cm": {"0 to 20": [4.4, 0.368, 16.5, 0.43, 1.0], "20 to 40": [11.9, 0.239, 29.0, 0.5, 2.3], "40 to 60": [12.7, 0.168, 21.8, 0.48, 4.0], "60 to 80": [11.4, 0.122, 14.1, 0.45, 5.5], "80 to 100": [9.6, 0.085, 8.3, 0.38, 7.1], "100 to 120": [8.5, 0.061, 5.2, 0.3, 6.4], "120 to 140": [6.0, 0.031, 1.8, 0.19, 4.6], "140 to 160": [1.0, 0.009, 0.1, 0.07, 4.4], "160 to 180": [1.4, 0.006, 0.1, 0.04, 5.4], "180 to 200": [4.3, 0.011, 0.5, 0.08, 6.6], "200 to 220": [5.3, 0.012, 0.6, 0.09, 7.4], "220 to 240": [6.0, 0.011, 0.6, 0.09, 7.5], "240 to 260": [7.6, 0.012, 0.9, 0.11, 15.4], "260 to 280": [6.8, 0.01, 0.6, 0.08, 13.0], "280 to 300": [2.5, 0.004, 0.1, 0.05, 6.9], "300 to 320": [0.5, 0.003, 0.0, 0.04, 1.9], "320 to 340": [0.1, 0.002, 0.0, 0.02, 0.5]}}, "dielectric_response": {"method": "Perturbation theory in r²SCAN+rVV10 by our DFT code, on one shifted k-point, with the ions' part from the harmonic modes at Γ. One soft mode can dominate that part in a cell, so these are medians over cells 1, 2, 4, 5 and 6.", "known_error": "These weren't checked against measurements, and defect levels in a quenched cell's gap can inflate them. In 99 chalcogenide cells the electronic constant was a median 6% above that of a method in VASP, and the static one 9%.", "electronic_dielectric_constant": 8.22, "static_dielectric_constant": 11.9, "mean_born_charges_e": {"Ge": 2.42, "Se": -0.24, "Te": 0.81}}, "run_times": ["r²SCAN+rVV10 relaxation, perturbation theory with a field and Allen–Feldman sums in our DFT code, 5 runs (100 atoms): 1,123 to 1,484 s each on 16 vCPUs (AMD EPYC).", "r²SCAN+rVV10 relaxation, perturbation theory and Allen–Feldman sums in our DFT code (100 atoms): 1,144 s on 16 vCPUs (AMD EPYC)."]}